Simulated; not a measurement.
{"formula": "Al(SO4)(OH)·3H2O", "space_group": "P-1", "property": "spin–orbit splittings at the band edges", "method": {"name": "r²SCAN with spin–orbit coupling", "program": "dft", "known_error": "In our tests on 11 semiconductors with no atom heavier than tellurium, r²SCAN's split-off energies were typically 5% under the measured ones (in Carrier and Wei, arXiv:cond-mat/0403409), while its gaps are usually too narrow, and its spin splittings have had only one test against measurement (Sakano et al., arXiv:1205.3005)."}, "notes": ["The bands, and so the gap, were made self-consistent with spin–orbit coupling, with no atom moved.", "The crystal has an inversion, which with time reversal keeps every level twofold, so no band's spins are split.", "Coordinates of k are in the reciprocal axes of the conventional cell.", "The remaining notes are on the crystal's structure and ground state.", "In a crystal of molecules, the gap in r²SCAN+rVV10 was typically 35 to 45% narrower than by G₀W₀ in our tests."], "structure": {"cell": {"a": 5.483, "b": 7.445, "c": 7.641, "alpha": 73.49, "beta": 86.25, "gamma": 75.16}, "sites": [["Al", "2i", 0.1128, 0.1274, 0.3513], ["H", "2i", 0.1142, 0.793, 0.9445], ["H", "2i", 0.1519, 0.254, 0.0074], ["H", "2i", 0.1662, 0.5214, 0.6898], ["H", "2i", 0.174, 0.6399, 0.4801], ["H", "2i", 0.1797, 0.0803, 0.6857], ["H", "2i", 0.3692, 0.3835, 0.3131], ["H", "2i", 0.4433, 0.8328, 0.6494], ["S", "2i", 0.4213, 0.7778, 0.1969], ["O", "2i", 0.0244, 0.2442, 0.1046], ["O", "2i", 0.106, 0.6496, 0.6016], ["O", "2i", 0.1482, 0.0068, 0.6071], ["O", "2i", 0.3001, 0.2922, 0.8012], ["O", "2i", 0.3048, 0.6161, 0.2894], ["O", "2i", 0.3246, 0.8685, 0.0108], ["O", "2i", 0.3595, 0.9186, 0.3081], ["O", "2i", 0.3817, 0.2452, 0.3291]], "relaxed_in": "r²SCAN+rVV10", "starting_structure": "a calculated one from the Open Quantum Materials Database"}, "values": {"r²SCAN_gap_without_the_coupling_eV": 6.42, "r²SCAN_gap_with_the_coupling_eV": 6.42, "valence_top_at": "near k = (−0.27, 0.44, 0.1)", "conduction_bottom_at": "Γ", "valence_spin_splitting_meV": 0, "valence_spin_splitting_coefficient_α_eV_Å": 0, "conduction_spin_splitting_meV": 0, "conduction_spin_splitting_coefficient_α_eV_Å": 0}, "ground_state": {"method": "r²SCAN+rVV10", "program": "dft", "energy_above_hull_meV_per_atom": 0, "magnetic_order": "none"}, "notes_on_the_results": {"notes": ["Without the coupling, neither edge is a threefold level that lies clear of the other bands, so no split-off energy is given."]}, "run_times": {"this_property": ["r²SCAN single point, 2 runs (34 atoms): 10 s (36 k-points) and 21 s (140 k-points) on 16 vCPUs (Intel Xeon).", "r²SCAN single point with band energies, 2 runs (34 atoms, 36 k-points): 9 s (bands at 37 k-points) and 18 s (bands at 150 k-points) on 16 vCPUs (Intel Xeon).", "r²SCAN+SOC single point with band energies (34 atoms, 36 k-points, with a search for the band edges over many further k-points): 18 s on 16 vCPUs (Intel Xeon).", "Together these used 20 vCPU-minutes."]}}